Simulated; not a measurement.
{"material": "A free film of monoclinic (P2₁/c) HfO2 with (-111) faces, 6 layers of cations thick, at its crystal's own lattice, bare, doped with 1 × (1 Ba for Hf and 1 O vacancy) in the cell", "series": ["A free film of monoclinic (P2₁/c) HfO2 with (-111) faces, 6 layers of cations thick, at its crystal's own lattice, bare, doped with 1 × (a dopant's neutral group) in the cell. What changes is the dopant.", "A free film of a compound in the phase monoclinic (P2₁/c) with (-111) faces, 6 layers of cations thick, at its crystal's own lattice, bare, doped with 1 × (1 Ba for the host's cation and 1 O vacancy) in the cell. What changes is the compound.", "A free film of HfO2, 6 layers of cations thick, with 4 in each, at its crystal's own lattice, doped with 1 × (1 Ba for Hf and 1 O vacancy) in the cell. What changes is the phase and its face."], "method": "Plane-wave PAW DFT in VASP 6.6.1, with static nuclei and a 600 eV cutoff, on a neutral periodic film of Hf23BaO47 with 14 Å of vacuum and a dipole correction. It was cut from the crystal's r²SCAN+rVV10 structure (indexed on a cell of 5.087, 5.183 and 5.249 Å at 90.0°, 99.3° and 90.0°), with a face of 6.693 × 7.262 Å at 63.7°. Energies are on a 1×2 k-mesh that is shifted off Γ. Levels are on a 2×2 one with Γ, which can miss a band's edge, and so are HSE06's energies, as differences from r²SCAN+rVV10's. One-shot HSE06 is HSE06's energy and levels on r²SCAN+rVV10's orbitals, without self-consistency. There is no vibrational energy, substrate or electrode. The cell has 24 cation sites, 4 in each layer, so the dopants aren't dilute. At each depth the learned potential PET-MAD, with an electrostatic term of ours, searched their sites and surroundings, from the undoped film's r²SCAN+rVV10 structure. The dopants stay in the named layers of cations, or for an anion beside them, and anything that only balances their charge may lie about a layer further. The middle is only 2 layers under a face's, so it isn't the bulk. It is both central layers, which dopants may share, so the sign of the vacuum's step there can depend on which the search took. r²SCAN+rVV10 relaxed the lowest few, with every atom free and steps from PET-MAD, and the other functionals' values are single points on the lowest that keeps the phase, or failing that the lowest. For the solution energy the undoped film takes up 1 cation of rock-salt BaO and gives off 1 cation of monoclinic HfO2. By our own mark, a doped film keeps its phase if the bonds of the half of its cations that lie furthest from the dopants are, as vectors, within 0.16 Å of the undoped film's on average.", "known_errors": ["r²SCAN+rVV10's segregation energies, against 4 estimated from annealed surfaces (Y in ZrO2 and Al2O3, Ca in MgO and Mg in Al2O3): 143% off on average (our mark is 50%), and 3 are too large in size; 4 of 4 have the right sign. This missed our marks. Their trends across dopants, and the solution energies, are unchecked.", "The crystals' ionisation energies in HSE06, one-shot or self-consistent, against 9 from photoemission on oxides and GaN: 7% off on average (our mark is 10%), and 3 are too large in size; the changes between them are 71% off (mark 50%), and 24 of 27 go the right way. This missed our marks.", "A search with twice the effort, from another seed, found a lower form, by over 0.05 eV a cell, in 3 of 35 of the dopants' depths that keep their phase. The largest gain was 1.05 eV a cell, or 70% of their mean solution energy.", "In PBEsol, Quantum ESPRESSO's energies for each area differ from VASP's by 1.1% on average, in 82 of our bare films.", "On average over the 348 of our bare HfO2 films that had both, one-shot HSE06 differs from self-consistent HSE06 by 0.3% in the energy for each area, +0.05 eV (+0.6%) in the ionisation energy and +0.13 eV (+2.5%) in the gap.", "Another code, our DFT code, with its own PAW files, puts the polar, antipolar and tetragonal crystals' r²SCAN+rVV10 energies over the monoclinic's within 2.1 meV per cation of VASP's, and within 3.5%.", "A dopant's own empty level may be further off. One-shot gaps are wider than self-consistent ones by 10% in TiO2, 32% in CeO2, and within 5% of them in our other compounds that had both.", "A doped film often has several nearly tied forms, and which is lowest can change the vacuum's step by 1 eV, or as much as its whole size."], "thickness_at_the_crystal's_density_nm": 1.88, "segregation_energy_eV_per_Ba": {"about": "The film's energy with the dopants there, over that with them in its middle.", "in the top layer": {"r²SCAN+rVV10": -3.325, "r²SCAN": -3.312, "PBEsol": -3.071, "LDA": -3.135, "one-shot HSE06": -3.306, "methods_agree_on_the_sign": "yes"}, "in the second layer": {"r²SCAN+rVV10": -0.432, "r²SCAN": -0.324, "PBEsol": -0.345, "LDA": -0.46, "one-shot HSE06": -0.272, "methods_agree_on_the_sign": "yes"}}, "about_the_edges": "Against the vacuum beside each face. The film's own edges are its last filled and first empty levels, wherever in the film they lie.", "the_undoped_film's_own_edges_eV": {"r²SCAN+rVV10": {"top": {"ionisation_energy": 6.85, "electron_affinity": 2.66}, "bottom": {"ionisation_energy": 6.85, "electron_affinity": 2.66}, "gap": 4.19}, "one-shot HSE06": {"top": {"ionisation_energy": 7.6, "electron_affinity": 2.2}, "bottom": {"ionisation_energy": 7.6, "electron_affinity": 2.19}, "gap": 5.4}}, "about_the_sites": "Coordinations are Hoppe's effective ones, with their weighted bond lengths, and charges are Bader's. A vacancy's place is the undoped film's O site that is left over when the others are paired with the doped film's anions. Those often move so that two or more sites share the vacancy, and another of them, a few Å away, could then as well have been given.", "with_the_dopants": {"in the top layer": {"search": "PET-MAD relaxed 575 starts, of which 0 left the phase, and r²SCAN+rVV10 relaxed 1. Of PET-MAD's starts, 3 came from the forms that like dopants or hosts take.", "r²SCAN+rVV10_change_in_the_bonds_far_from_them_A": 0.01, "that_change_in_each_layer_from_the_top_A": [0.55, 0.08, 0.02, 0.01, 0.0, 0.01], "solution_energy_eV_per_Ba": {"r²SCAN+rVV10": -1.147, "r²SCAN": -1.126, "PBEsol": -1.125, "LDA": -1.244, "one-shot HSE06": -1.16, "methods_agree_on_the_sign": "yes"}, "change_from_the_undoped_film_in_the_top's_vacuum_over_the_bottom's_eV": {"r²SCAN+rVV10": -1.91, "r²SCAN": -1.92, "PBEsol": -1.85, "LDA": -1.87}, "the_film's_own_edges_eV": {"r²SCAN+rVV10": {"top": {"ionisation_energy": 4.93, "electron_affinity": 0.8}, "bottom": {"ionisation_energy": 6.85, "electron_affinity": 2.71}, "gap": 4.13}, "one-shot HSE06": {"top": {"ionisation_energy": 5.69, "electron_affinity": 0.66}, "bottom": {"ionisation_energy": 7.6, "electron_affinity": 2.57}, "gap": 5.03}}, "r²SCAN+rVV10_sites": [{"what": "Ba", "depth_under_the_top_layer_A": -0.9, "coordination": 4.9, "bond_A": 2.577, "bader_charge_e": 1.61}, {"what": "O vacancy", "depth_under_the_top_layer_A": -1.12, "distances_to_those_before_A": [1.75]}]}, "in the second layer": {"search": "PET-MAD relaxed 628 starts, of which 0 left the phase, and r²SCAN+rVV10 relaxed 3. Of PET-MAD's starts, 10 came from the forms that like dopants or hosts take. The others ended +0.07 and +0.12 eV from this one.", "r²SCAN+rVV10_change_in_the_bonds_far_from_them_A": 0.03, "that_change_in_each_layer_from_the_top_A": [0.76, 0.83, 0.21, 0.05, 0.02, 0.01], "solution_energy_eV_per_Ba": {"r²SCAN+rVV10": 1.746, "r²SCAN": 1.862, "PBEsol": 1.601, "LDA": 1.431, "one-shot HSE06": 1.874, "methods_agree_on_the_sign": "yes"}, "change_from_the_undoped_film_in_the_top's_vacuum_over_the_bottom's_eV": {"r²SCAN+rVV10": -0.62, "r²SCAN": -0.62, "PBEsol": -0.56, "LDA": -0.55}, "the_film's_own_edges_eV": {"r²SCAN+rVV10": {"top": {"ionisation_energy": 6.21, "electron_affinity": 2.33}, "bottom": {"ionisation_energy": 6.83, "electron_affinity": 2.95}, "gap": 3.88}, "one-shot HSE06": {"top": {"ionisation_energy": 6.97, "electron_affinity": 1.93}, "bottom": {"ionisation_energy": 7.59, "electron_affinity": 2.56}, "gap": 5.03}}, "r²SCAN+rVV10_sites": [{"what": "Ba", "depth_under_the_top_layer_A": 2.8, "coordination": 9.5, "bond_A": 2.731, "bader_charge_e": 1.55}, {"what": "O vacancy", "depth_under_the_top_layer_A": 2.21, "distances_to_those_before_A": [4.03]}]}, "in the middle": {"search": "PET-MAD relaxed 580 starts, of which 8 left the phase, and r²SCAN+rVV10 relaxed 2. Of PET-MAD's starts, 6 came from the forms that like dopants or hosts take. The others ended +0.05 eV from this one.", "r²SCAN+rVV10_change_in_the_bonds_far_from_them_A": 0.02, "that_change_in_each_layer_from_the_top_A": [0.03, 0.1, 0.61, 0.12, 0.02, 0.01], "solution_energy_eV_per_Ba": {"r²SCAN+rVV10": 2.178, "r²SCAN": 2.186, "PBEsol": 1.946, "LDA": 1.891, "one-shot HSE06": 2.146, "methods_agree_on_the_sign": "yes"}, "change_from_the_undoped_film_in_the_top's_vacuum_over_the_bottom's_eV": {"r²SCAN+rVV10": -0.37, "r²SCAN": -0.36, "PBEsol": -0.32, "LDA": -0.32}, "the_film's_own_edges_eV": {"r²SCAN+rVV10": {"top": {"ionisation_energy": 6.5, "electron_affinity": 2.66}, "bottom": {"ionisation_energy": 6.87, "electron_affinity": 3.03}, "gap": 3.84}, "one-shot HSE06": {"top": {"ionisation_energy": 7.26, "electron_affinity": 2.23}, "bottom": {"ionisation_energy": 7.62, "electron_affinity": 2.6}, "gap": 5.03}}, "r²SCAN+rVV10_sites": [{"what": "Ba", "depth_under_the_top_layer_A": 6.32, "coordination": 6.7, "bond_A": 2.577, "bader_charge_e": 1.55}, {"what": "O vacancy", "depth_under_the_top_layer_A": 6.12, "distances_to_those_before_A": [1.37]}]}}, "r²SCAN+rVV10_structure_with_the_dopants_in_the_top_layer": {"cell_A": [[6.693, 0.0, 0.0], [3.221, 6.509, 0.0], [0.0, 0.0, 32.0]], "fractional_positions": {"Ba": "0.2342 0.8151 0.7808", "O": "0.3953 0.4275 0.7781; 0.7995 0.9925 0.7769; 0.0583 0.1912 0.7682; 0.7748 0.5564 0.7602; 0.4877 0.1586 0.7237; 0.0480 0.6741 0.7205; 0.4375 0.8071 0.7114; 0.7907 0.2352 0.6918; 0.1482 0.3415 0.6777; 0.7212 0.8733 0.6682; 0.3933 0.5146 0.6567; 0.1177 0.8926 0.6453; 0.7987 0.5385 0.6305; 0.3561 0.0639 0.6237; 0.7191 0.1852 0.6120; 0.1000 0.5870 0.5906; 0.4560 0.7119 0.5792; 0.0156 0.2365 0.5731; 0.6983 0.8842 0.5597; 0.4214 0.2588 0.5456; 0.1033 0.9063 0.5319; 0.6632 0.4303 0.5252; 0.0173 0.5559 0.5137; 0.4049 0.9543 0.4930; 0.7607 0.0789 0.4813; 0.3197 0.6040 0.4747; 0.0019 0.2512 0.4613; 0.7251 0.6257 0.4470; 0.4078 0.2734 0.4341; 0.9667 0.7978 0.4272; 0.3234 0.9230 0.4155; 0.7056 0.3246 0.3946; 0.0673 0.4447 0.3833; 0.6230 0.9733 0.3765; 0.3086 0.6172 0.3635; 0.0298 0.9955 0.3494; 0.7161 0.6420 0.3357; 0.2704 0.1681 0.3285; 0.6289 0.2800 0.3167; 0.0191 0.6902 0.2971; 0.3710 0.8204 0.2864; 0.9252 0.3462 0.2798; 0.6017 0.9900 0.2560; 0.3341 0.3528 0.2476; 0.0343 0.0188 0.2364; 0.5678 0.5325 0.2330; 0.9467 0.6629 0.2192", "Hf": "0.7198 0.2792 0.7535; 0.1704 0.3747 0.7432; 0.7151 0.8316 0.7337; 0.5118 0.2052 0.6601; 0.0423 0.6507 0.6524; 0.4709 0.7569 0.6500; 0.9943 0.2024 0.6398; 0.8160 0.5729 0.5635; 0.3435 0.0185 0.5552; 0.7765 0.1225 0.5494; 0.3015 0.5706 0.5414; 0.1231 0.9395 0.4648; 0.6473 0.3869 0.4570; 0.0795 0.4906 0.4518; 0.6046 0.9372 0.4433; 0.4260 0.3071 0.3675; 0.9515 0.7559 0.3590; 0.3887 0.8531 0.3527; 0.9067 0.3094 0.3455; 0.2489 0.1249 0.2644; 0.7392 0.6744 0.2639; 0.6882 0.2338 0.2554; 0.2022 0.6771 0.2470"}}, "run_times": ["a crystal's r²SCAN+rVV10 relaxation in VASP, with steps from PET-MAD (12 atoms): 473 s on 16 vCPUs (AMD EPYC).", "a search of the faces with the learned potential PET-MAD, 2 runs (72 atoms): 205 to 261 s each on 16 vCPUs (AMD EPYC).", "a film's r²SCAN+rVV10 relaxation in VASP, with steps from PET-MAD, 7 runs (71 to 72 atoms): 952 to 1,905 s each on 16 vCPUs (AMD EPYC, Intel Xeon).", "a search of the dopants' sites with the learned potential PET-MAD, 12 runs (71 atoms): 214 to 1,875 s each on 32 vCPUs (AMD EPYC, Intel Xeon).", "a search of the dopants' sites with the learned potential PET-MAD, 5 runs (71 atoms): 59 to 105 s each on 8 vCPUs (AMD EPYC, Intel Xeon).", "a film's single points in VASP, in r²SCAN+rVV10, r²SCAN, PBEsol and the LDA, with Bader's charges by critic2, 4 runs (71 to 72 atoms): 1,076 to 1,668 s each on 16 vCPUs (AMD EPYC, Intel Xeon).", "a film's one-shot HSE06 single point in VASP, after one in r²SCAN+rVV10, 4 runs (71 to 72 atoms): 1,051 to 1,593 s each on 32 vCPUs (AMD EPYC, Intel Xeon).", "a crystal's single points in VASP, in r²SCAN+rVV10, r²SCAN, PBEsol and the LDA, with Bader's charges by critic2, 2 runs (2 to 12 atoms): 71 to 213 s each on 8 vCPUs (AMD EPYC).", "a crystal's one-shot HSE06 single point in VASP, after one in r²SCAN+rVV10, 3 runs (2 to 12 atoms): 39 to 283 s each on 8 vCPUs (AMD EPYC).", "a crystal's r²SCAN+rVV10 relaxation in VASP, with steps from PET-MAD (2 atoms): 98 s on 8 vCPUs (AMD EPYC).", "a crystal's single points in VASP, in r²SCAN+rVV10, r²SCAN, PBEsol and the LDA, with Bader's charges by critic2 (12 atoms): 176 s on 16 vCPUs (AMD EPYC)."]}